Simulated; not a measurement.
{"material": "amorphous Si₈₄Ti₁₆ oxide", "family": "silicate glasses and oxynitrides", "design": {"base": "Si", "second": "Ti", "second_percent": 16, "third": null, "third_percent": 0, "fourth": null, "fourth_percent": 0, "nitrogen": 0}, "nominal_atomic_percent": {"O": 66.67, "Si": 28.0, "Ti": 5.33}, "method": "One cell of this glass, which learned potentials quenched from the melt and DFT then relaxed. One cell's values scatter about the glass's. Springs kept the hot anions from pairing. So fast a quench leaves more disorder than a real glass has, and the composition may really crystallise or unmix. VASP then calculated the cells in r²SCAN+rVV10 at one k-point, without spin. A cell counts as relaxed if no force is over 0.15 eV/Å. A learned potential proposes how the ions follow a strain or a field, and directions in which it slides are pinned. That can leave one cell's modulus a fifth too high. The moduli are Voigt's averages, an upper bound. Neighbours are counted within 1.32 times the cation's usual distance to its three nearest anions, and their means are over the cations. The mean bond length averages each kind of bond's median. The formation energy is from the elements' crystals and molecules, whose runs had their own cutoff and k-meshes, with no correction. The electrons' responses are plain r²SCAN's. The spectrum is of independent electrons on a finer mesh, with the empty bands raised by HSE06's shift. Tauc's line is fitted where α is 30,000 to 100,000 per cm, and no gap is given where it ends well below the cells' lowest transitions. The index is at 633 nm, from ε∞ in a finite field, with that spectrum's dispersion.", "check_against_measurements": {"summary": "Against measurements on dense films and bulk glasses of oxides and oxynitrides, this method's mean error, and its root-mean-square error in a change, were: density 1% low and 5% (45 cases); Young's modulus 18% low and 21% (29 cases); index 1% high and 3% (34 cases); dielectric constant κ 3% low and 37% (76 cases); Tauc gap 13% low and 23% (31 cases, and 1 with no value). Over amorphous materials of all sorts, they were 1% high and 2% for 50 bond lengths, and 1% high and 13% for 53 coordination numbers. No formation energy or thermal conductivity was compared.", "properties": {"density": {"bar": "met", "least_change_taken_as_resolved": "12%"}, "Young's modulus": {"bar": "missed, with an error in a change of 21% (23% among films), against a bar of 11% and 64% for predicting no change", "least_change_taken_as_resolved": "26%"}, "refractive index": {"bar": "missed, with an error in a change of 4.1% among films, against a bar of 3.5% and 19% for predicting no change", "least_change_taken_as_resolved": "7%"}, "dielectric constant κ": {"bar": "missed, with an error in a change of 37% (45% among films), against a bar of 15% and 90% for predicting no change", "least_change_taken_as_resolved": "57%"}, "Tauc gap": {"bar": "missed, with an error in a change of 23%, against a bar of 9% and 39% for predicting no change", "least_change_taken_as_resolved": "26%"}, "mean bond length": {"bar": "missed, with an error in a change of 2.7% among films, against a bar of 2% and 22% for predicting no change", "least_change_taken_as_resolved": "4%"}, "mean coordination number": {"bar": "missed, with an error in a change of 13% (15% among films), against a bar of 10% and 69% for predicting no change", "least_change_taken_as_resolved": "17%"}}}, "atoms_in_the_cell": {"O": 66, "Si": 28, "Ti": 5}, "density_g_per_cm3": 2.287, "youngs_modulus_gpa": 54.182, "mean_coordination": 4.03, "mean_bond_length_angstrom": 1.649, "formation_energy_ev_per_atom": -3.021, "static_dielectric_constant": 4.205, "refractive_index": 1.529, "tauc_gap_ev": 5.549, "bulk_modulus_gpa": 30.049, "shear_modulus_gpa": 22.585, "electronic_dielectric_constant": 2.3, "hse06_gap_between_levels_at_gamma_ev": 5.802, "failures": [], "structure_from_the_learned_potential": {"cubic_cell_side_angstrom": 11.452, "positions_angstrom": {"O": [[3.598, 3.279, 4.311], [4.668, 3.073, 1.846], [6.512, 6.454, 6.913], [3.891, 1.957, 6.595], [2.716, 5.746, 8.993], [10.874, 0.766, 7.999], [5.222, 0.728, 0.933], [6.962, 7.8, 10.222], [8.973, 9.672, 3.136], [8.79, 0.181, 1.344], [7.449, 9.842, 8.677], [1.46, 2.732, 5.806], [1.294, 3.422, 11.294], [7.32, 3.552, 7.768], [4.419, 11.004, 7.604], [8.604, 7.401, 1.823], [0.438, 10.174, 9.332], [3.123, 4.457, 6.7], [6.076, 10.127, 11.003], [10.867, 6.51, 6.31], [2.561, 8.034, 10.045], [5.987, 7.446, 2.225], [9.029, 1.732, 6.286], [9.337, 3.853, 2.93], [7.134, 8.899, 6.209], [2.415, 4.271, 2.17], [4.64, 4.076, 8.794], [3.484, 7.642, 2.777], [1.789, 8.892, 1.11], [1.196, 1.11, 10.017], [11.208, 5.255, 4.064], [6.954, 5.809, 0.494], [4.598, 5.37, 3.197], [2.384, 9.962, 6.148], [8.857, 5.069, 5.254], [4.38, 10.435, 4.986], [10.133, 0.414, 10.462], [7.339, 5.451, 3.1], [7.941, 0.513, 3.844], [9.096, 10.637, 6.727], [2.202, 5.883, 0.128], [2.252, 0.646, 4.327], [9.502, 7.379, 4.306], [2.282, 9.791, 3.391], [0.178, 2.702, 3.258], [9.265, 8.23, 7.641], [8.685, 9.709, 10.998], [6.028, 2.884, 11.039], [4.189, 9.829, 1.431], [5.385, 7.393, 4.723], [9.325, 5.718, 8.236], [5.613, 1.578, 8.641], [11.32, 7.985, 11.176], [10.955, 10.273, 0.884], [6.786, 5.29, 9.495], [2.236, 3.144, 8.859], [11.061, 0.461, 5.39], [7.2, 3.205, 4.481], [6.231, 0.894, 6.182], [11.042, 8.152, 2.4], [0.092, 7.285, 8.588], [6.644, 10.36, 2.148], [0.012, 4.807, 1.53], [3.491, 2.116, 11.025], [4.67, 6.486, 10.691], [4.648, 8.469, 6.926]], "Si": [[10.031, 0.507, 6.647], [3.141, 4.367, 8.311], [5.533, 10.613, 1.005], [3.077, 6.535, 10.358], [2.076, 2.422, 10.302], [5.03, 1.014, 7.257], [8.077, 10.924, 2.631], [10.15, 6.057, 4.971], [9.512, 8.179, 2.917], [9.626, 10.881, 0.181], [4.852, 6.953, 3.27], [2.991, 9.044, 2.157], [8.159, 4.358, 3.929], [3.051, 3.095, 5.816], [0.186, 8.821, 1.069], [4.003, 9.89, 6.525], [8.225, 9.413, 7.308], [6.288, 6.383, 10.594], [11.399, 0.266, 9.444], [3.836, 3.992, 2.878], [4.849, 2.218, 0.476], [7.264, 6.515, 1.898], [5.939, 7.776, 6.184], [10.942, 4.128, 2.912], [2.767, 10.614, 4.662], [1.499, 4.628, 0.888], [10.243, 6.95, 7.728], [7.288, 9.386, 10.23]], "Ti": [[7.569, 1.59, 5.234], [0.817, 8.449, 9.716], [0.759, 1.617, 4.609], [7.611, 5.286, 7.813], [6.109, 3.219, 9.227]]}}, "structure_relaxed_by_dft": {"cubic_cell_side_angstrom": 11.477, "positions_angstrom": {"O": [[3.58, 3.319, 4.325], [4.635, 3.092, 1.854], [6.529, 6.477, 6.94], [3.884, 1.964, 6.59], [2.73, 5.741, 9.042], [10.876, 0.791, 8.02], [5.26, 0.75, 0.962], [6.947, 7.828, 10.294], [8.996, 9.649, 3.129], [8.822, 0.159, 1.364], [7.49, 9.835, 8.71], [1.439, 2.717, 5.806], [1.322, 3.442, 11.34], [7.348, 3.565, 7.837], [4.425, 11.033, 7.589], [8.644, 7.373, 1.823], [0.42, 10.212, 9.347], [3.078, 4.462, 6.723], [6.118, 10.191, 11.027], [10.873, 6.474, 6.338], [2.565, 8.06, 10.063], [6.023, 7.463, 2.228], [9.072, 1.767, 6.252], [9.354, 3.836, 2.932], [7.163, 8.923, 6.229], [2.405, 4.332, 2.193], [4.673, 4.098, 8.748], [3.524, 7.697, 2.793], [1.807, 8.902, 1.105], [1.161, 1.133, 10.056], [11.235, 5.215, 4.085], [6.952, 5.802, 0.509], [4.612, 5.399, 3.195], [2.401, 9.986, 6.129], [8.872, 5.052, 5.249], [4.405, 10.461, 4.967], [10.133, 0.405, 10.485], [7.355, 5.448, 3.111], [7.983, 0.465, 3.87], [9.079, 10.709, 6.75], [2.174, 5.923, 0.139], [2.287, 0.67, 4.328], [9.56, 7.361, 4.303], [2.299, 9.85, 3.363], [0.182, 2.677, 3.241], [9.339, 8.289, 7.616], [8.715, 9.707, 11.044], [6.001, 2.919, 11.067], [4.203, 9.866, 1.402], [5.436, 7.407, 4.727], [9.304, 5.786, 8.29], [5.582, 1.587, 8.665], [11.362, 8.014, 11.173], [10.996, 10.291, 0.881], [6.765, 5.333, 9.529], [2.271, 3.136, 8.904], [11.105, 0.435, 5.412], [7.207, 3.178, 4.462], [6.251, 0.917, 6.21], [11.079, 8.151, 2.377], [0.098, 7.291, 8.605], [6.658, 10.376, 2.158], [11.47, 4.809, 1.536], [3.483, 2.081, 11.073], [4.657, 6.495, 10.756], [4.669, 8.495, 6.916]], "Si": [[10.052, 0.529, 6.652], [3.148, 4.37, 8.335], [5.557, 10.654, 1.006], [3.066, 6.557, 10.399], [2.076, 2.424, 10.347], [5.027, 1.03, 7.262], [8.102, 10.911, 2.642], [10.175, 6.029, 4.984], [9.554, 8.159, 2.912], [9.654, 10.89, 0.19], [4.882, 6.982, 3.276], [3.015, 9.081, 2.144], [8.172, 4.343, 3.929], [3.028, 3.105, 5.825], [0.204, 8.834, 1.054], [4.023, 9.915, 6.507], [8.255, 9.445, 7.322], [6.277, 6.404, 10.65], [11.403, 0.279, 9.464], [3.826, 4.029, 2.89], [4.843, 2.227, 0.492], [7.287, 6.51, 1.907], [5.97, 7.797, 6.194], [10.962, 4.107, 2.914], [2.789, 10.65, 4.646], [1.488, 4.66, 0.904], [10.262, 6.972, 7.744], [7.313, 9.405, 10.27]], "Ti": [[7.59, 1.574, 5.23], [0.822, 8.48, 9.709], [0.763, 1.596, 4.603], [7.603, 5.314, 7.879], [6.108, 3.212, 9.25]]}}, "run_times": ["melt and quench on the learned potential PET-MAD-S 1.6 (with VASP's single points, to correct its pressure), 6 runs (99 to 102 atoms): 3,341 to 6,686 s each on 4 vCPUs (AMD EPYC, Intel Xeon).", "r²SCAN+rVV10 relaxation in VASP, 6 runs (99 to 102 atoms): 630 to 1,566 s each on 16 vCPUs (AMD EPYC, Intel Xeon).", "r²SCAN response to a field in VASP, 4 runs (99 to 102 atoms): 742 to 2,095 s each on 16 vCPUs (AMD EPYC, Intel Xeon).", "r²SCAN+rVV10 force constants in VASP, 4 runs (99 to 102 atoms): 729 to 993 s each on 16 vCPUs (AMD EPYC).", "r²SCAN+rVV10 elastic constants in VASP, 6 runs (99 to 102 atoms): 764 to 2,666 s each on 16 vCPUs (AMD EPYC, Intel Xeon).", "HSE06 levels in VASP, 4 runs (99 to 102 atoms): 142 to 205 s each on 16 vCPUs (AMD EPYC, Intel Xeon).", "r²SCAN optical spectrum in VASP, 4 runs (99 to 102 atoms): 372 to 1,116 s each on 16 vCPUs (AMD EPYC, Intel Xeon).", "r²SCAN response to a field in VASP (again, by damped steps, as the Born charges had missed their sum rule), 2 runs (99 to 102 atoms): 2,540 to 3,065 s each on 16 vCPUs (AMD EPYC)."]}